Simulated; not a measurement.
{"formula": "K2CdSb(SH)S3", "space_group": "P-1", "property": "band gap's change with temperature", "method": {"name": "the non-adiabatic theory of Allen, Heine and Cardona, with r²SCAN's electrons and harmonic phonons from displaced atoms in a supercell", "program": "VASP 6.6.1, with our DFT code for the Born charges, the electronic permittivity and the expansion's effect on the gap; UPET 0.3.1 for the learned potentials; phonopy 4.13.0 to test the phonons; and our own scripts for the force constants, the longest polar waves, Fröhlich's estimate and the expansion", "known_error": "In our tests on tetrahedral group IV, III–V and II–VI semiconductors, 12 slopes near 300 K were typically 12% off measurement, mostly too gentle, and 15 zero-point shifts 40% off (most against the values in Miglio et al., arXiv:2011.12765), mostly too large in size, but other crystals may err far more: in LiH the method missed nearly all of the gap's measured fall from 0 to 300 K."}, "notes": ["The thermal expansion is by the quasi-harmonic approximation to first order, in the learned potential PET-OMAD, on a structure that the potential relaxed and DFT didn't. Its strains are put on the cell that is given, and DFT gives their effect on the gap.", "The phonons were calculated in one supercell, of 72 atoms and with one wave vector for its electrons, and interpolated to a mesh of 10×12×8, with a correction for longer polar waves.", "A broadening of the levels by 20 meV leaves the polar phonons' part of the slope unsure by about 20%, and usually too steep.", "With Sb, spin–orbit coupling can change an edge and its shift.", "Each shift, and each change of the cell, is from the static crystal, whose atoms are at rest. A band edge's shift is positive upward in energy. The edges' wave vectors are the ground state's, and a real or warm crystal may order its valleys otherwise. Excitons, spin–orbit coupling and the phonons' anharmonicity are left out.", "The vibrations are calculated without rVV10, in the cell that was relaxed with it.", "Fröhlich's binding, αħω, is what the field of the polar phonons alone would give a carrier at its band edge, and is only for comparison. Its mass is the square of the mean of √m over directions and over the edge's bands, a polar phonon's energy from the edge.", "A band edge's k is in the reciprocal vectors of the cell that is given.", "The remaining notes are on the crystal's structure and ground state.", "The gap in r²SCAN+rVV10 is typically 20 to 30% too narrow, by our tests."], "caution": "Some of these results are doubtful; see the notes after them.", "structure": {"cell": {"a": 7.195, "b": 7.477, "c": 8.756, "alpha": 77.16, "beta": 88.62, "gamma": 87.39}, "sites": [["K", "2i", 0.203, 0.1533, 0.0564], ["K", "2i", 0.2613, 0.8798, 0.5741], ["Cd", "2i", 0.2591, 0.6157, 0.2042], ["Sb", "2i", 0.2605, 0.3786, 0.6146], ["H", "2i", 0.3842, 0.6365, 0.8766], ["S", "2i", 0.0012, 0.1841, 0.7065], ["S", "2i", 0.2064, 0.602, 0.9217], ["S", "2i", 0.3133, 0.2923, 0.362], ["S", "2i", 0.4892, 0.1658, 0.7631]], "relaxed_in": "r²SCAN+rVV10", "starting_structure": "a calculated one from the Open Quantum Materials Database"}, "values": {"slope_at_300_K_meV_per_K": null, "zero_point_shift_meV": null, "shift_at_300_K_meV": null}, "ground_state": {"method": "r²SCAN+rVV10", "program": "our DFT code", "energy_above_hull_meV_per_atom": 0, "band_gap_eV": 3.06, "band_gap_with_spin_orbit_eV": 3.03, "magnetic_order": "none"}, "notes_on_the_results": {"notes": ["No value is given.", "With harmonic phonons, H would move by over 0.25 Å along each axis at 300 K, which is too far for this theory. That rests on its softest modes, which depend on the functional and the supercell.", "The run's numbers follow all the same, and may be far off.", "At a fixed lattice, zero-point motion moves the valence edge (at a point near k = (0, 0.3, 0.25)) by +126 meV and the conduction edge (at the zone-boundary point k = (0, 0.5, 0)) by −150, and so the gap by −275.", "At 300 K these are +254, −332 and −586 meV.", "For comparison, the long-range field of polar phonons alone would bind a hole by 112 meV (α = 4.1, with ⟨√m⟩² = 2.5 electron masses), and an electron by 76 meV (α = 2.8, with ⟨√m⟩² = 1.2 electron masses).", "That is Fröhlich's αħω, with ε∞ = 4.2, ε₀ = 8.0 and a mean polar phonon of 27 meV.", "The phonons' mean energy is 33 meV.", "The atoms' root mean square displacements along one axis at 0 and 300 K are, in pm: H 18.2 and 26.0; S 6.3 and 15.0; K 6.9 and 16.8; Cd 4.7 and 13.8; Sb 4.3 and 12.4.", "The expansion changes the volume by +1.11% at 0 K and +4.29% at 300 K, by which temperature it has changed a by −0.37%, b by +0.82% and c by +3.77%.", "That would move the gap by +31 meV at 0 K and +127 meV at 300 K, with a slope of +0.255 meV/K.", "A second learned potential, PET-MAD, gives its own expansion, likewise of a structure that it relaxed, which moves the gap by +16 meV at 0 K and +53 meV at 300 K, with a slope of +0.142 meV/K.", "The two potentials differ too much for either to be trusted.", "At a fixed lattice, the gap changes by −1.450 meV/K near 300 K.", "With that expansion, which is itself unsure, the gap's shifts at 0 and 300 K would be −245 and −459 meV, with a slope of −1.194 meV/K.", "None of these shifts is settled.", "Halving that mesh moves the shifts at 0 and 300 K by 18 and 9 meV, and the slope by 0.04 meV/K.", "H moves so far that anharmonicity, which is left out, probably matters at 300 K.", "In VASP's runs for the vibrations, the gap between the wave vectors of the ground state's edges is 3.08 eV before any shift."]}, "run_times": {"this_property": ["Our DFT code, r²SCAN single point (18 atoms, 24 k-points): 17 s on 4 vCPUs (AMD EPYC).", "Our DFT code, r²SCAN DFPT permittivity and Born charges with their ground state (18 atoms, 24 k-points, further k-points of its own for the field's response): 34 s on 16 vCPUs (AMD EPYC).", "The learned potential PET-OMAD, relaxation, and quasi-harmonic phonons in supercells (18-atom unit cell): 1.9 min on 16 vCPUs (Intel Xeon).", "Our DFT code, r²SCAN+rVV10 single point, 7 runs (18 atoms, 90 k-points): 14 to 30 s each on 16 vCPUs (Intel Xeon), summing to 2.3 min.", "Our DFT code, r²SCAN+rVV10 single point with band energies, 9 runs (18 atoms, 24 k-points): from 8 s (bands at 15 k-points) to 17 s (bands at 54 k-points) on 16 vCPUs, summing to 2.0 min.", "The learned potential PET-MAD, relaxation, and quasi-harmonic phonons in supercells (18-atom unit cell): 3.8 min on 16 vCPUs (AMD EPYC)."]}}